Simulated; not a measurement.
{"formula": "InVBr2F", "space_group": "P4/mmm", "property": "effective masses", "method": {"name": "r²SCAN+U without spin–orbit coupling or phonons, as the bare bands' conductivity masses, averaged over each edge's carriers at 300 K", "program": "The DFT code and BoltzTraP2 26.3.1"}, "notes": ["A carrier's mass is the harmonic mean over directions.", "The distance to the next band is the least at one k-point, among the states within 0.1 eV of the edge.", "Spin–orbit coupling on its heavy atoms can change the masses markedly.", "Spin–orbit coupling splits a degenerate valence top, and can make the holes' density-of-states mass lighter.", "The moments are held in their order, which a real crystal may have lost at 300 K. Another order, even of nearly the same energy, can halve or double a heavy mass.", "These masses can depend strongly on the U, and with the same U two codes differed by a quarter in one of our tests. Real carriers in such a crystal may hop as small polarons, which are left out.", "The remaining notes are on the crystal's structure and ground state.", "In our tests on five chlorides and bromides, the gap in r²SCAN with a U was up to 1.5 eV too narrow. We have tested no fluoride, whose gap may be several eV too narrow.", "r²SCAN+U can choose the wrong magnetic order, or give one to a crystal that really has none."], "caution": "Some of these results are doubtful; see the notes after them.", "structure": {"cell": {"a": 5.41, "c": 4.063}, "sites": [["In", "1a", 0, 0, 0], ["V", "1d", 0.5, 0.5, 0.5], ["Br", "2e", 0, 0.5, 0.5], ["F", "1c", 0.5, 0.5, 0]], "relaxed_in": "r²SCAN+U (U = 1 eV on V)", "starting_structure": "a calculated one from the Alexandria database"}, "values": {"electron_mass_mₑ": 0.25, "electron_masses_by_direction_mₑ": {"in the ab plane": 0.32, "along c": 0.17}, "electron_density_of_states_mass_mₑ": 0.25, "effective_density_of_conduction_states_at_300_K_per_cm3": 3.1e+18, "distance_to_the_next_conduction_band_of_its_spin_eV": 1.12, "hole_mass_mₑ": 7.3, "hole_masses_by_direction_mₑ": {"in the ab plane": 7.6, "along c": 6.9}, "hole_density_of_states_mass_mₑ": 18, "effective_density_of_valence_states_at_300_K_per_cm3": 1.9e+21, "distance_to_the_next_valence_band_of_its_spin_eV": 0.0}, "ground_state": {"method": "r²SCAN+U", "program": "dft", "energy_above_hull_meV_per_atom": 96, "magnetic_order": "antiferromagnetic"}, "notes_on_the_results": {"notes": ["Two bands of one spin meet at the valence top, to within 5 meV.", "The magnetic cell is twice as large as the crystal's primitive cell. That folds the bands, so the next band can be the same one, brought from another wavevector."], "on_the_method": {"known_error": "We have no test on magnets or on bands as narrow as its holes', whose masses depend strongly on the functional and the U, and whose real carriers often hop as small polarons."}}, "run_times": {"this_property": ["r²SCAN+U single point with band energies, 6 runs (10 atoms, 192 k-points, spin-polarised): from 11 s (bands at 30 k-points) to 43 s (bands at 320 k-points) on 16 vCPUs (Intel Xeon), summing to 2.5 min.", "r²SCAN+U single point with band energies (10 atoms, 192 k-points, bands at 1 k-point, spin-polarised): 18 s on 4 vCPUs (Intel Xeon).", "BoltzTraP2, band interpolation and Boltzmann transport (10 atoms, 8 bands, 273 irreducible k-points): 9 s on 4 vCPUs (AMD EPYC).", "Together these used 42 vCPU-minutes."]}}